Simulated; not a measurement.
{"formula": "Ca4Ir6O19", "space_group": "I23", "property": "phonon spectrum", "method": {"name": "harmonic phonons by finite displacements in r²SCAN", "program": "Our DFT code for the forces and phonopy 4.13 for the interpolation, with our own scripts for the force constants and sums", "known_error": "In our tests of r²SCAN, 11 of 136 crystals with a measured structure had an imaginary mode, and in 7 crystals whose lowest mode was at 20i to 73i cm⁻¹, VASP's lay within 9 cm⁻¹ of it."}, "notes": ["The force constants are from frozen waves at 3 distinct wavevectors, on a superlattice that is at least 15 Å across. The softest waves were calculated again with more k-points.", "The electrons are smeared by 0.15 eV, which weakens any anomaly that comes from the Fermi surface.", "The zone's boundary is listed only where a wave doubles the cell.", "The k-points can move a metal's low modes far: in our tests a denser mesh raised one by half in one metal, and made a large imaginary one real in another.", "The spectrum is that of this magnetic state, and weak moments that the real metal lacks could hide an instability.", "The dispersion's lines are in the reciprocal axes of the conventional cell, and run from Γ up to the wave that doubles the primitive cell. A point with * is interpolated, which is least sure for the lowest branches, and can make a real mode imaginary. A mode with * that lies below the lowest calculated one may be the interpolation's own error.", "A negative frequency is an imaginary one.", "The values leave out spin–orbit coupling.", "The remaining notes are on the crystal's structure and ground state.", "Without a U, r²SCAN can turn an insulating oxide or halide with moments into a metal.", "The magnetic orders were compared without spin–orbit coupling, which is strong on Ir, and can change which is lowest.", "r²SCAN can give a metal moments that are too large, or that the real one lacks, and can choose the wrong order."], "caution": "Some of these results are doubtful; see the notes after them.", "values": {"has_imaginary_modes": true, "most_imaginary_frequency_cm-1": -11, "most_imaginary_at": "H", "highest_frequency_cm-1": 699, "optical_frequencies_at_gamma_cm-1": [82, 82, 82, 109, 109, 109, 112, 112, 112, 132, 132, 132, 151, 151, 151, 158, 158, 174, 180, 180, 180, 189, 189, 189, 202, 211, 211, 214, 214, 214, 218, 218, 218, 273, 319, 319, 319, 331, 331, 331, 347, 347, 360, 360, 360, 379, 388, 388, 388, 390, 390, 448, 448, 448, 474, 474, 474, 502, 502, 502, 527, 527, 527, 545, 545, 550, 550, 550, 561, 567, 567, 567, 611, 611, 611, 619, 667, 667, 667, 671, 671, 692, 692, 692], "frequencies_at_zone_boundary_cm-1": {"H": [-11, -11, -11, 74, 74, 74, 103, 103, 103, 123, 123, 123, 139, 139, 139, 149, 149, 152, 152, 152, 180, 180, 180, 187, 187, 187, 193, 193, 197, 230, 230, 230, 233, 233, 233, 257, 257, 273, 312, 312, 312, 332, 332, 332, 347, 347, 347, 373, 373, 382, 389, 389, 389, 409, 450, 450, 450, 474, 474, 474, 499, 499, 499, 533, 533, 533, 548, 548, 548, 548, 548, 563, 564, 564, 564, 602, 602, 602, 633, 633, 667, 667, 667, 690, 698, 698, 698], "N": [38, 57, 62, 75, 76, 86, 88, 89, 103, 118, 120, 123, 130, 132, 133, 134, 138, 151, 156, 161, 164, 174, 176, 179, 180, 195, 200, 204, 216, 218, 219, 224, 227, 251, 260, 267, 276, 287, 308, 312, 320, 324, 329, 342, 355, 357, 361, 374, 379, 384, 385, 407, 410, 411, 443, 446, 452, 469, 475, 475, 478, 479, 497, 533, 535, 539, 541, 543, 545, 548, 554, 554, 564, 584, 589, 597, 601, 608, 659, 664, 672, 675, 678, 679, 695, 698, 699]}, "dispersion_cm-1": {"(ζ, 0, 0)": {"ζ = 0": [0, 0, 0, 82, 82, 82, 109, 109, 109, 112, 112, 112, 132, 132, 132, 151, 151, 151, 158, 158, 174, 180, 180, 180, 189, 189, 189, 202, 211, 211, 214, 214, 214, 218, 218, 218, 273, 319, 319, 319, 331, 331, 331, 347, 347, 360, 360, 360, 379, 388, 388, 388, 390, 390, 448, 448, 448, 474, 474, 474, 502, 502, 502, 527, 527, 527, 545, 545, 550, 550, 550, 561, 567, 567, 567, 611, 611, 611, 619, 667, 667, 667, 671, 671, 692, 692, 692], "ζ = 1/2*": [27, 37, 54, 67, 77, 90, 93, 93, 105, 120, 120, 126, 127, 131, 139, 142, 143, 153, 159, 160, 164, 169, 179, 185, 188, 192, 198, 204, 206, 213, 219, 223, 226, 227, 236, 266, 275, 290, 312, 317, 323, 324, 333, 335, 348, 352, 366, 373, 376, 388, 389, 391, 391, 416, 446, 450, 450, 472, 473, 476, 479, 495, 501, 532, 532, 537, 541, 542, 545, 546, 549, 562, 565, 579, 584, 588, 607, 607, 640, 666, 667, 670, 673, 683, 695, 696, 698], "ζ = 11/12*": [-16, 9, 14, 70, 75, 77, 99, 103, 103, 122, 123, 126, 135, 139, 143, 147, 149, 149, 154, 156, 175, 178, 181, 185, 186, 188, 193, 196, 200, 226, 229, 230, 233, 233, 239, 256, 259, 273, 311, 312, 312, 331, 332, 332, 347, 347, 349, 373, 374, 381, 389, 389, 389, 410, 449, 450, 450, 474, 474, 474, 497, 499, 500, 533, 533, 533, 547, 548, 548, 548, 549, 561, 563, 566, 567, 600, 602, 602, 633, 636, 667, 667, 667, 690, 698, 698, 698], "ζ = 1": [-11, -11, -11, 74, 74, 74, 103, 103, 103, 123, 123, 123, 139, 139, 139, 149, 149, 152, 152, 152, 180, 180, 180, 187, 187, 187, 193, 193, 197, 230, 230, 230, 233, 233, 233, 257, 257, 273, 312, 312, 312, 332, 332, 332, 347, 347, 347, 373, 373, 382, 389, 389, 389, 409, 450, 450, 450, 474, 474, 474, 499, 499, 499, 533, 533, 533, 548, 548, 548, 548, 548, 563, 564, 564, 564, 602, 602, 602, 633, 633, 667, 667, 667, 690, 698, 698, 698]}, "(ζ, ζ, 0)": {"ζ = 0": [0, 0, 0, 82, 82, 82, 109, 109, 109, 112, 112, 112, 132, 132, 132, 151, 151, 151, 158, 158, 174, 180, 180, 180, 189, 189, 189, 202, 211, 211, 214, 214, 214, 218, 218, 218, 273, 319, 319, 319, 331, 331, 331, 347, 347, 360, 360, 360, 379, 388, 388, 388, 390, 390, 448, 448, 448, 474, 474, 474, 502, 502, 502, 527, 527, 527, 545, 545, 550, 550, 550, 561, 567, 567, 567, 611, 611, 611, 619, 667, 667, 667, 671, 671, 692, 692, 692], "ζ = 1/4*": [24, 38, 52, 72, 82, 87, 87, 100, 105, 114, 118, 124, 129, 131, 139, 144, 147, 153, 156, 158, 165, 171, 175, 184, 186, 189, 194, 205, 213, 215, 217, 220, 223, 227, 241, 243, 276, 302, 316, 317, 325, 327, 329, 344, 351, 359, 361, 369, 378, 384, 387, 396, 402, 402, 447, 447, 450, 473, 475, 477, 483, 487, 500, 531, 533, 533, 543, 545, 546, 549, 550, 560, 567, 576, 583, 592, 607, 609, 646, 666, 670, 671, 675, 676, 693, 694, 695], "ζ = 1/2": [38, 57, 62, 75, 76, 86, 88, 89, 103, 118, 120, 123, 130, 132, 133, 134, 138, 151, 156, 161, 164, 174, 176, 179, 180, 195, 200, 204, 216, 218, 219, 224, 227, 251, 260, 267, 276, 287, 308, 312, 320, 324, 329, 342, 355, 357, 361, 374, 379, 384, 385, 407, 410, 411, 443, 446, 452, 469, 475, 475, 478, 479, 497, 533, 535, 539, 541, 543, 545, 548, 554, 554, 564, 584, 589, 597, 601, 608, 659, 664, 672, 675, 678, 679, 695, 698, 699]}, "(ζ, ζ, ζ)": {"ζ = 0": [0, 0, 0, 82, 82, 82, 109, 109, 109, 112, 112, 112, 132, 132, 132, 151, 151, 151, 158, 158, 174, 180, 180, 180, 189, 189, 189, 202, 211, 211, 214, 214, 214, 218, 218, 218, 273, 319, 319, 319, 331, 331, 331, 347, 347, 360, 360, 360, 379, 388, 388, 388, 390, 390, 448, 448, 448, 474, 474, 474, 502, 502, 502, 527, 527, 527, 545, 545, 550, 550, 550, 561, 567, 567, 567, 611, 611, 611, 619, 667, 667, 667, 671, 671, 692, 692, 692], "ζ = 1/2*": [54, 61, 79, 79, 79, 86, 86, 86, 87, 102, 125, 125, 125, 131, 137, 137, 137, 144, 163, 163, 163, 168, 175, 175, 175, 183, 212, 212, 212, 227, 227, 227, 250, 258, 266, 272, 272, 272, 306, 319, 319, 319, 345, 345, 345, 365, 365, 365, 388, 388, 388, 412, 412, 412, 436, 447, 454, 471, 471, 471, 479, 479, 479, 539, 539, 539, 545, 545, 545, 559, 559, 562, 562, 562, 598, 598, 598, 618, 665, 675, 676, 676, 676, 678, 698, 698, 698], "ζ = 11/12*": [-13, 17, 25, 69, 75, 80, 96, 101, 103, 123, 123, 128, 133, 139, 144, 146, 147, 151, 152, 159, 173, 176, 177, 184, 185, 187, 199, 200, 201, 224, 225, 226, 237, 238, 240, 258, 258, 274, 310, 312, 315, 330, 331, 331, 348, 349, 350, 374, 374, 381, 388, 389, 390, 411, 449, 449, 451, 474, 474, 474, 495, 496, 500, 533, 534, 534, 546, 546, 547, 548, 549, 560, 564, 566, 573, 599, 599, 603, 638, 638, 667, 667, 668, 690, 698, 698, 698], "ζ = 1": [-11, -11, -11, 74, 74, 74, 103, 103, 103, 123, 123, 123, 139, 139, 139, 149, 149, 152, 152, 152, 180, 180, 180, 187, 187, 187, 193, 193, 197, 230, 230, 230, 233, 233, 233, 257, 257, 273, 312, 312, 312, 332, 332, 332, 347, 347, 347, 373, 373, 382, 389, 389, 389, 409, 450, 450, 450, 474, 474, 474, 499, 499, 499, 533, 533, 533, 548, 548, 548, 548, 548, 563, 564, 564, 564, 602, 602, 602, 633, 633, 667, 667, 667, 690, 698, 698, 698]}}, "density_of_states": {"bin_width_cm-1": 40, "percent_of_modes": [1, 4, 6, 11, 8, 8, 4, 4, 7, 7, 2, 8, 2, 10, 5, 2, 6, 4], "percent_imaginary": "<0.1"}, "mean_frequency_cm-1": null, "zero_point_energy_meV_per_atom": null, "vibrational_entropy_J_per_K_mol_atoms": null, "isochoric_heat_capacity_J_per_K_mol_atoms": null}, "structure": {"cell": {"a": 9.075}, "sites": [["Ca", "8c", 0.1429, 0.1429, 0.1429], ["Ir", "12e", 0.1645, 0.5, 0], ["O", "2a", 0, 0, 0], ["O", "12d", 0.3574, 0, 0], ["O", "24f", 0.0052, 0.2862, 0.3263]], "relaxed_in": "r²SCAN", "starting_structure": "a calculated one from the Alexandria database"}, "ground_state": {"method": "r²SCAN", "program": "our DFT code", "energy_above_hull_meV_per_atom": 36, "magnetic_order": "antiferromagnetic"}, "notes_on_the_results": {"notes": ["There are imaginary modes at 1 of the 3 wavevectors that were calculated. The lowest calculated mode is 11i cm⁻¹ at H. It has 57% of its kinetic energy on Ir, 26% on Ca and 18% on O. Ca moves furthest. So in r²SCAN the crystal would distort at 0 K, but that functional can invent such a mode in a magnetic metal. In our test it gave a stable ferromagnet (hcp Co) a mode of about 250i cm⁻¹ in two codes, where PBEsol has a real one at 266 cm⁻¹.", "The sums over the modes don't count as values, since they need every mode to be real. With every imaginary mode taken as a real one of the same size, the sums over the zone give a mean frequency of 351 cm⁻¹, a zero-point energy of 65.3 meV per atom, and at 298 K an entropy of 20.4 and a heat capacity of 19.1 J/(K·mol of atoms). The lowest gap in the spectrum runs from 418 to 436 cm⁻¹.", "It's calculated as a metal, without LO–TO splitting, so if the real crystal has a gap, the top of each band of modes may be too low.", "The forces are those of its calculated antiferromagnetic order at 0 K.", "The remaining notes are on the crystal's structure and ground state.", "Spin–orbit coupling takes the ground state's density of states at the Fermi level from 0.19 to 0.33 per eV per atom.", "By the formula's charges, its Ir has four 5d electrons, and in an octahedron spin–orbit coupling usually leaves such an ion with no moment (J = 0). So the real crystal may well have no moments on Ir, and no order of them. In our tests K₂OsBr₆ and Ba₂YIrO₆ kept their moments even with the coupling, though both are really non-magnetic (Warzanowski et al., doi:10.1103/PhysRevB.108.125120, 2023; and Hammerath et al., arXiv:1707.06027, 2017).", "Spin–orbit coupling takes the ground state's largest spin moment from 0.63 to 0.40 μB."]}, "run_times": {"this_property": ["Our DFT code, r²SCAN single point, 78 runs (spin-polarised): from 61 s (58 atoms, 4×4×4 k-mesh) to 5.4 min (58 atoms, 108 k-points) on 16 vCPUs (AMD EPYC), summing to 4.2 h.", "phonopy, phonon spectrum and thermal properties from given force constants (29 atoms): 3 s on 4 vCPUs (AMD EPYC).", "phonopy, phonon density of states from given force constants (29 atoms): 2 s on 4 vCPUs (AMD EPYC).", "phonopy, phonon dispersion from given force constants (29 atoms): 2 s on 4 vCPUs (AMD EPYC).", "Together these used 67 vCPU-hours."]}}